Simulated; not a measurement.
{"material": "amorphous Si₆₈B₃₂ at 2.397 g/cm³", "family": "covalent amorphous films", "design": {"base": "Si", "second": "B", "second_percent": 32, "third": null, "third_percent": 0, "fourth": null, "fourth_percent": 0, "packing": 102}, "nominal_atomic_percent": {"B": 32.0, "Si": 68.0}, "method": "One cell of this glass, which learned potentials quenched from the melt and DFT then relaxed. One cell's values scatter about the glass's. Springs hindered gas molecules from forming while it was hot, and where there is Si they also hinder any O from bonding to C or H. The density is an input. So fast a quench leaves far more dangling bonds than a real film has, and the composition may really crystallise or unmix. VASP then calculated the cells in r²SCAN+rVV10 at one k-point, without spin. A cell counts as relaxed if no force is over 0.15 eV/Å. A learned potential proposes how the ions follow a strain or a field, and directions in which it slides are pinned. That can leave one cell's modulus a fifth too high. The moduli are Voigt's averages, an upper bound. Neighbours are counted within 0.4 Å of the sum of their covalent radii but not across four-membered rings, and their means are over the atoms other than hydrogen. The mean bond length averages each kind of bond's median, and leaves out bonds to hydrogen. The formation energy is from the elements' crystals and molecules, whose runs had their own cutoff and k-meshes, with no correction. The electrons' responses are plain r²SCAN's. The spectrum is of independent electrons on a finer mesh, with the empty bands raised by HSE06's shift. The index is at 633 nm, from ε∞ in a finite field, with that spectrum's dispersion. A defect's absorption can pull a cell's index below √ε∞.", "check_against_measurements": {"summary": "Against measurements on deposited films, at their measured densities, this method's mean error, and its root-mean-square error in a change, were: Young's modulus 15% high and 31% (9 cases, and 4 with no value); index 31% high and 76% (10 cases, and 7 with no value); dielectric constant κ 4% low and 23% (13 cases, and 1 with no value). Over amorphous materials of all sorts, they were 1% high and 2% for 50 bond lengths, and 1% high and 13% for 53 coordination numbers. The index did no better than predicting no change. No formation energy or thermal conductivity was compared.", "properties": {"Young's modulus": {"bar": "missed, with an error in a change of 31%, against a bar of 22% and 143% for predicting no change", "least_change_taken_as_resolved": "37%"}, "dielectric constant κ": {"bar": "missed, with an error in a change of 23%, against a bar of 15% and 40% for predicting no change", "least_change_taken_as_resolved": "27%"}, "mean bond length": {"bar": "missed, with an error in a change of 2.7% among films, against a bar of 2% and 22% for predicting no change", "least_change_taken_as_resolved": "4%"}, "mean coordination number": {"bar": "missed, with an error in a change of 13% (15% among films), against a bar of 10% and 69% for predicting no change", "least_change_taken_as_resolved": "17%"}}, "failed": {"refractive index": "an error in a change of 76%, against a bar of 3.5% and 18% for predicting no change"}}, "atoms_in_the_cell": {"B": 32, "Si": 68}, "density_g_per_cm3": 2.397, "youngs_modulus_gpa": 137.048, "mean_coordination": 4.38, "mean_bond_length_angstrom": 2.15, "formation_energy_ev_per_atom": 0.341, "pressure_gpa": -0.302, "bulk_modulus_gpa": 94.046, "shear_modulus_gpa": 54.508, "hse06_gap_between_levels_at_gamma_ev": 0.474, "failures": ["It gave no response to a field. Its ε∞ was very uneven or far too large, as a level in the gap can make it, and is left out."], "structure_from_the_learned_potential": {"cubic_cell_side_angstrom": 11.604, "positions_angstrom": {"B": [[9.922, 2.225, 8.898], [8.375, 5.566, 8.098], [2.578, 6.61, 10.225], [4.056, 8.06, 8.104], [6.557, 7.733, 6.011], [2.643, 7.026, 8.396], [2.711, 5.936, 2.381], [4.013, 6.271, 7.648], [5.927, 9.844, 3.121], [9.626, 4.432, 4.033], [6.499, 6.217, 3.598], [9.173, 8.129, 0.143], [1.79, 10.362, 9.776], [4.091, 7.2, 11.068], [4.328, 2.48, 10.211], [3.172, 5.374, 8.962], [6.972, 6.255, 5.247], [9.603, 8.222, 8.702], [5.882, 5.126, 2.521], [6.867, 11.046, 2.285], [1.122, 5.99, 3.357], [11.499, 1.6, 8.659], [1.137, 2.467, 9.404], [5.835, 3.206, 9.668], [9.329, 6.96, 7.532], [7.193, 6.371, 9.186], [10.158, 5.558, 7.881], [1.121, 5.822, 1.642], [10.807, 7.092, 8.411], [3.903, 5.55, 10.619], [8.786, 3.58, 5.219], [4.384, 4.166, 9.85]], "Si": [[8.783, 10.418, 2.716], [2.829, 6.59, 4.319], [8.551, 7.616, 5.813], [9.538, 4.145, 9.132], [9.839, 10.076, 8.103], [4.057, 4.372, 2.171], [3.953, 10.296, 3.452], [0.78, 1.01, 0.985], [10.197, 3.295, 2.506], [0.015, 1.52, 3.21], [5.917, 10.998, 6.629], [9.134, 1.741, 10.665], [2.387, 11.18, 11.554], [5.882, 7.079, 7.788], [10.113, 9.712, 0.907], [1.593, 1.71, 5.043], [9.58, 5.119, 11.216], [0.18, 5.026, 6.812], [3.633, 0.866, 4.249], [0.638, 0.669, 6.969], [0.765, 8.75, 5.584], [2.96, 1.81, 8.881], [8.048, 7.219, 1.508], [8.127, 2.84, 1.27], [11.525, 4.891, 4.498], [5.73, 4.69, 4.678], [8.077, 8.033, 10.035], [6.864, 2.567, 4.639], [1.181, 2.979, 11.331], [5.967, 7.866, 2.477], [7.25, 5.024, 0.902], [5.192, 8.368, 9.858], [1.0, 6.927, 11.52], [11.504, 11.173, 9.426], [5.194, 1.602, 6.065], [6.687, 1.469, 2.612], [3.37, 3.802, 0.017], [0.073, 7.738, 3.596], [9.371, 8.29, 3.71], [3.81, 5.237, 5.909], [6.881, 1.975, 10.946], [10.535, 0.108, 11.472], [6.753, 10.024, 10.125], [2.785, 9.572, 1.58], [4.227, 1.012, 0.136], [11.411, 4.465, 0.911], [7.626, 4.577, 6.526], [1.783, 4.004, 8.281], [10.497, 7.176, 10.496], [2.483, 11.245, 8.063], [8.949, 1.69, 5.632], [8.537, 6.059, 3.739], [3.0, 8.889, 5.001], [7.643, 10.979, 8.198], [4.373, 2.013, 2.334], [2.83, 8.597, 9.726], [6.318, 11.459, 0.317], [10.028, 0.095, 4.275], [0.906, 7.21, 7.384], [10.97, 10.534, 6.083], [6.225, 9.379, 5.018], [8.326, 1.565, 7.873], [3.871, 7.458, 1.439], [3.963, 9.709, 6.988], [6.411, 2.922, 7.761], [3.001, 3.07, 6.387], [6.179, 5.144, 10.387], [0.605, 8.751, 1.519]]}}, "structure_relaxed_by_dft": {"cubic_cell_side_angstrom": 11.604, "positions_angstrom": {"B": [[9.95, 2.448, 8.883], [8.36, 5.537, 8.102], [2.594, 6.507, 10.179], [4.079, 8.039, 8.082], [6.562, 7.767, 6.075], [2.672, 6.981, 8.366], [2.646, 5.975, 2.396], [4.064, 6.241, 7.617], [5.899, 9.828, 3.209], [9.666, 4.509, 4.014], [6.549, 6.239, 3.605], [9.259, 7.739, 0.083], [1.883, 10.271, 9.747], [4.13, 7.142, 11.06], [4.31, 2.422, 10.291], [3.243, 5.327, 8.901], [7.006, 6.281, 5.251], [9.483, 8.233, 8.521], [5.688, 5.22, 2.603], [6.837, 11.042, 2.312], [1.09, 6.017, 3.391], [11.503, 2.012, 8.447], [1.151, 2.499, 9.41], [5.889, 3.116, 9.763], [9.305, 6.893, 7.482], [7.215, 6.294, 9.246], [10.15, 5.53, 7.852], [1.101, 6.102, 1.671], [10.758, 7.078, 8.35], [3.922, 5.486, 10.588], [8.882, 3.617, 5.221], [4.409, 4.07, 9.904]], "Si": [[8.74, 10.338, 2.699], [2.861, 6.642, 4.314], [8.531, 7.693, 5.865], [9.486, 4.355, 9.335], [9.817, 10.093, 7.956], [3.925, 4.341, 2.22], [3.892, 10.246, 3.401], [0.692, 0.973, 0.871], [10.109, 3.384, 2.423], [11.561, 1.559, 3.081], [5.944, 11.078, 6.729], [9.137, 1.323, 10.243], [2.372, 11.153, 11.529], [5.911, 7.053, 7.833], [10.087, 9.469, 0.965], [1.531, 1.783, 4.954], [9.958, 5.806, 11.217], [0.197, 4.955, 6.848], [3.552, 0.799, 4.236], [0.627, 0.789, 6.925], [0.822, 8.832, 5.701], [2.931, 1.695, 9.058], [7.975, 7.019, 1.462], [7.989, 2.89, 1.39], [11.578, 4.834, 4.534], [5.767, 4.717, 4.676], [8.102, 7.988, 10.024], [6.767, 2.517, 4.729], [1.109, 3.018, 11.321], [5.967, 7.89, 2.436], [6.929, 4.971, 1.045], [5.195, 8.368, 9.839], [0.917, 6.689, 11.334], [11.486, 10.232, 9.685], [5.08, 1.629, 6.122], [6.635, 1.463, 2.714], [3.311, 3.788, 0.04], [0.065, 7.807, 3.779], [9.385, 8.384, 3.873], [3.844, 5.262, 5.863], [7.104, 1.957, 11.011], [10.527, 11.447, 11.379], [6.812, 9.992, 10.21], [2.711, 9.523, 1.541], [4.211, 0.971, 0.189], [11.496, 4.644, 0.901], [7.621, 4.589, 6.489], [1.903, 3.922, 8.211], [10.779, 7.989, 10.228], [2.436, 11.263, 8.023], [8.918, 1.693, 5.534], [8.622, 6.166, 3.673], [3.037, 8.904, 5.04], [7.708, 11.116, 8.328], [4.323, 1.989, 2.384], [2.892, 8.536, 9.709], [6.33, 11.48, 0.357], [10.029, 0.09, 4.162], [0.933, 7.166, 7.391], [11.003, 10.651, 6.03], [6.205, 9.442, 5.126], [8.362, 1.736, 7.802], [3.893, 7.465, 1.422], [3.991, 9.744, 7.017], [6.392, 2.99, 7.787], [3.014, 3.105, 6.262], [6.139, 5.118, 10.452], [0.592, 8.553, 1.622]]}}, "run_times": ["melt and quenches on learned NEPs in LAMMPS, and an anneal on PET-MAD-S 1.6, 6 runs (100 atoms): 1,942 to 2,372 s each on 4 vCPUs (Intel Xeon).", "r²SCAN+rVV10 relaxation in VASP, 6 runs (100 atoms): 393 to 1,032 s each on 16 vCPUs (AMD EPYC).", "r²SCAN response to a field in VASP, with no result, 2 runs: 47 to 62 s each on 16 vCPUs (AMD EPYC).", "r²SCAN+rVV10 elastic constants in VASP, 6 runs (100 atoms): 418 to 1,713 s each on 16 vCPUs (AMD EPYC, Intel Xeon).", "HSE06 levels in VASP, 4 runs (100 atoms): 82 to 157 s each on 16 vCPUs (AMD EPYC).", "r²SCAN optical spectrum in VASP, 4 runs (100 atoms): 173 to 409 s each on 16 vCPUs (AMD EPYC, Intel Xeon).", "r²SCAN response to a field in VASP, 2 runs (100 atoms): 2,022 to 2,172 s each on 16 vCPUs (AMD EPYC).", "r²SCAN+rVV10 force constants in VASP, 2 runs (100 atoms): 329 to 524 s each on 16 vCPUs (AMD EPYC, Intel Xeon)."]}